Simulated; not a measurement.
{"formula": "ZnS", "space_group": "F-43m", "property": "the electronic and static permittivities, Born charges and optical vibrations at Γ", "method": {"name": "a repeat of the dielectric response, starting from the crystal as relaxed in r²SCAN", "program": "VASP 6.6.1", "run_in": "r²SCAN", "the_first_calculation_was_run_in": "r²SCAN", "as_run": ["VASP calculated the response to a field from finite fields, and the vibrations at Γ from displacements in r²SCAN, for the crystal as our DFT code relaxed it."], "by_quantity": ["birefringence: r²SCAN, of the electrons alone, at long wavelengths; in size", "refractive index: r²SCAN, of the electrons alone, at long wavelengths"], "the_first_calculation_in_general": "Perturbation theory gives the electronic permittivity and, except in most magnets, the Born charges. Where it can't take the ground state's functional, another stands in. Harmonic vibrations give the ions' part. Against measurements, r²SCAN's electronic permittivity was typically 5% off (HSE06's 2%), at worst 31% high or 66% low, and the top frequency 3%. Across 120 crystals, r²SCAN's static permittivity was typically 4% off below 20, and 21% above. Our DFT code gives the electrons' response and force constants. A repeat uses VASP. Our own scripts take slopes where runs give only forces or Berry phases, impose symmetry and sum rules, find the modes, and apply Gonze and Lee's formulas.", "caveats": ["VASP's response to a field is on a fixed k-mesh, and unlike our DFT code's has no test of its own error."]}, "notes": ["VASP calculated the response to a field from finite fields, and the vibrations at Γ from displacements in r²SCAN, for the crystal as our DFT code relaxed it.", "VASP's response to a field is on a fixed k-mesh, and unlike our DFT code's has no test of its own error. We set its finite fields up to 2.5 times as strong as those from which VASP warns of tunnelling."], "structure": {"cell": {"a": 5.39}, "sites": [["Zn", "4a", 0, 0, 0], ["S", "4c", 0.25, 0.25, 0.25]], "relaxed_in": "r²SCAN", "starting_structure": "a measured one from the Crystallography Open Database"}, "values": {"electronic_permittivity": 5.33, "static_permittivity": 8.4, "refractive_index": 2.309, "birefringence": 0, "lowest_optical_vibration_at_Γ_in_cm⁻¹": 273, "highest_vibration_at_Γ_without_the_longitudinal_shift_in_cm⁻¹": 273, "highest_vibration_at_Γ_with_the_longitudinal_shift_in_cm⁻¹": 344}, "notes_on_the_results": {"notes": ["Electronic permittivity ε∞, with the ions held: 5.33. Well below the gap and above the vibrations, the mean gives a refractive index of 2.309.", "Born charges in e, as means over directions: Zn +1.99, S −1.99.", "Static permittivity, with the ions free and the cell held: 8.44. The ions' part comes from the vibration at 273 cm⁻¹, whose kinetic energy is 67% S and 33% Zn.", "Optical vibrations at Γ, without the longitudinal shift, in cm⁻¹: 273* (×3). Those marked * are infrared-active. With the field that a long polar wave brings, the highest frequency in any direction is 344 cm⁻¹."]}, "run_times": {"this_calculation": ["VASP, r²SCAN finite-field permittivity and Born charges with their ground state (2 atoms, 6×6×6 k-mesh): 8.9 min on 16 vCPUs (AMD EPYC).", "VASP, r²SCAN forces in one displaced cell for Γ phonons, 4 runs (2 atoms, 7×7×7 k-mesh): 13 to 24 s each on 16 vCPUs, summing to 71 s.", "Together these used 2.7 vCPU-hours."]}}